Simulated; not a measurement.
{"formula": "CaTi2WO8", "space_group": "C2/m", "property": "electronic permittivity and Born charges", "method": {"name": "HSE06 perturbation theory, with the ions held, on the structure from r²SCAN", "program": "dft", "known_error": "In our tests of HSE06 on 19 crystals without moments, the electronic permittivity was typically 2% from the measured one, and at worst 35% too low."}, "notes": ["The indices and the reflectance, at normal incidence, hold well below the gap and above the vibrations, and the polarisability is by Clausius and Mossotti's relation. A single permittivity is a mean over directions, and the single index and the reflectance follow from the mean electronic permittivity. The principal indices are listed lowest first, and the birefringence is their spread.", "Tensors have x along a and y in the plane of a and b, and a Born tensor is that of the atom at its site's listed position, with a row for each direction of the field. An element's sites are numbered in the structure's order.", "The structure's stability wasn't tested in HSE06.", "The values leave out spin–orbit coupling.", "The remaining notes are on the crystal's structure and ground state.", "The gap in r²SCAN is typically 20 to 30% too narrow, by our tests."], "structure": {"cell": {"a": 7.043, "b": 6.386, "c": 6.456, "beta": 95.4}, "sites": [["Ca", "2a", 0, 0, 0], ["Ti", "4i", 0.4573, 0, 0.7697], ["W", "2c", 0, 0, 0.5], ["O", "4i", 0.2721, 0, 0.5326], ["O", "4i", 0.3259, 0, 0.9931], ["O", "8j", 0, 0.2099, 0.2873]], "relaxed_in": "r²SCAN", "starting_structure": "a calculated one from the Alexandria database"}, "values": {"electronic_permittivity": 4.96, "refractive_index": 2.23, "principal_refractive_indices": [2.1, 2.28, 2.295], "birefringence": 0.195, "reflectance_below_the_gap": 0.145, "electronic_polarisability_Å3_per_formula_unit": 19.6, "electronic_permittivity_tensor": [[4.57, 0, 0.34], [0, 5.2, 0], [0.34, 0, 5.11]], "born_charges_e": [{"site": "Ca", "mean": 2.54, "tensor": [[2.58, 0, 0.05], [0, 2.07, 0], [-0.4, 0, 2.97]]}, {"site": "Ti", "mean": 5.68, "tensor": [[4.19, 0, 1.58], [0, 6.39, 0], [0.43, 0, 6.47]]}, {"site": "W", "mean": 9.04, "tensor": [[9.25, 0, -1.25], [0, 9.71, 0], [1.82, 0, 8.16]]}, {"site": "O1", "mean": -3.05, "tensor": [[-5.22, 0, -1.43], [0, -1.41, 0], [-1.61, 0, -2.51]]}, {"site": "O2", "mean": -2.38, "tensor": [[-2.14, 0, -0.3], [0, -1.13, 0], [0.35, 0, -3.87]]}, {"site": "O3", "mean": -3.02, "tensor": [[-1.37, -0.84, 0.37], [-0.54, -4.87, 1.97], [0.06, 1.66, -2.83]]}]}, "ground_state": {"method": "r²SCAN", "program": "dft", "energy_above_hull_meV_per_atom": 121, "magnetic_order": "none"}, "run_times": {"this_property": ["HSE06 single point (12 atoms, 32 k-points): 11 s on 16 vCPUs (Intel Xeon).", "HSE06 DFPT permittivity and Born charges with their ground state (12 atoms, 32 k-points, further k-points of its own for the field's response): 53 s on 16 vCPUs (Intel Xeon).", "Together these used 17 vCPU-minutes."]}}